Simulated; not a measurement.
{"formula": "BaSrMgAg", "space_group": "Amm2", "property": "orbital make-up of the electronic states", "method": {"name": "r²SCAN, with Löwdin's projections of the states", "program": "our DFT code", "known_error": "In our tests on 61 crystals, our DFT code and VASP agreed within 0.05 eV on a centre and 1 point on a share nine times in ten, but another choice of orbitals often changes a share by 10 to 60% of itself, and typically moves a centre by 0.1 eV, or by 0.3 for an early metal's d and 0.7 for a metal's p."}, "notes": ["Our DFT code projects the states on free atoms' orbitals, made orthogonal by Löwdin's method, and our own script averages over energy, so counts and shares are approximate.", "A shell's centre is the mean energy of the middle 80% of its filled states, over all its element's atoms, and its marks are the means around their 10% and 90% points. Its count includes its share of the bonds, so a formally empty shell has one too.", "Energies are from the Fermi level, and states are counted down to −12 eV, or −17 for Ba 5p. A shell may have gaps between its marks, so its centre is a mean and needn't be a level. Weight in a distant band can pull a mark far out, and the centre too.", "Densities of states are of both spins, and are converged to about 5%, except beside narrow peaks and in dips. Those at the Fermi level are averaged over about 0.1 eV, so beside a steep edge they take in its tail.", "The rest of the states lies in shells that aren't named, such as most elements' outer s, or in no orbital, as between the atoms. Most metals' empty p shells aren't projected on, so their neighbours' counts and shares take in part of that weight.", "The empty d shells of Ba and Sr are projected on for the shares, and not for the counts.", "The d shells of Ba and Sr are wide enough to take in part of the neighbours' states, so their weight at the Fermi level can be too high.", "These states are calculated without spin–orbit coupling, which would split Ba 5p."], "caution": "The crystal's structure or ground state is in some doubt; see the notes after the results.", "structure": {"cell": {"a": 4.868, "b": 4.825, "c": 13.087}, "sites": [["Ba", "2a", 0, 0, 0], ["Sr", "2b", 0.5, 0, 0.2844], ["Mg", "2a", 0, 0, 0.7077], ["Ag", "2b", 0.5, 0, 0.5938]], "relaxed_in": "r²SCAN", "starting_structure": "a calculated one from the Alexandria database"}, "values": {"filled_shells": {"Ba 5p": {"electrons_per_atom": 6.0, "centre_eV": -14.45, "lower_mark_eV": -14.5, "upper_mark_eV": -14.4}, "Ag 4d": {"electrons_per_atom": 9.9, "centre_eV": -4.95, "lower_mark_eV": -5.1, "upper_mark_eV": -4.9}}, "states_at_the_fermi_level_per_eV_per_atom": 0.7, "mean_states_per_eV_per_atom_in_ranges_from_the_fermi_level": {"−1.5 to 0 eV": 0.49, "−0.3 to 0 eV": 0.71, "0 to 0.3 eV": 0.83, "0 to 1.5 eV": 1.12}, "shares_at_the_fermi_level_percent": {"Ba 5d": 36, "Sr 4d": 25, "Ag 4d": 1, "the rest": 38}, "states_at_the_fermi_level_per_eV_per_atom_of_its_element": {"Ba 5d": 1.01, "Sr 4d": 0.71, "Ag 4d": 0.022}}, "ground_state": {"method": "r²SCAN", "program": "our DFT code", "energy_above_hull_meV_per_atom": 51, "magnetic_order": "ferromagnetic", "kind_of_order_is_decided_in_this_method": false}, "notes_on_the_results": {"notes": ["Within 1.5 eV of the Fermi level the density of states, per eV and atom and averaged over about 0.1 eV, is highest (1.48) at +0.80 eV. Within 1.5 eV of the Fermi level it is lowest (0.12) at −1.45 eV.", "The remaining notes are on the crystal's structure and ground state.", "The magnetic order is undecided, since no order with opposed spins was tried. DFT often gives a metal weak moments that the real one lacks, so this one's may not be real."]}, "run_times": {"this_property": ["Our DFT code, r²SCAN single point with density of states, 2 runs (4 atoms, 448 k-points, 3,150-point k-mesh for the density of states, spin-polarised): 74 to 99 s each on 16 vCPUs.", "Of these, the runs added for the analysis of the shells (methods run: r²SCAN) used 26 vCPU-minutes.", "Of these, the runs added for the analysis of the Fermi level (methods run: r²SCAN) used 20 vCPU-minutes.", "A calculation may also rest on runs that weren't added for it."]}}